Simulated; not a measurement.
{"formula": "K2AgMgF6", "space_group": "P4/mmm", "property": "refractive index and optical absorption", "method": {"name": "r²SCAN by independent particles, moved to HSE06's gap, without excitons, local fields, phonons or spin–orbit coupling", "program": "dft", "known_error": "We have no test on magnets, and in our tests on 54 other crystals with direct gaps over 1.2 eV, it missed the refractive index measured below the gap by 3% on average."}, "notes": ["The onsets share the error of HSE06's gap. We have no test on such magnets, and in our tests on 44 magnetic insulators of 3d metals HSE06 missed the measured gap by 0.7 eV on average.", "The remaining notes are on the crystal's structure and ground state.", "r²SCAN can choose the wrong magnetic order, or give one to a crystal that really has none."], "caution": "Some of these results are doubtful; see the notes after them.", "structure": {"cell": {"a": 4.104, "c": 8.66}, "sites": [["K", "2g", 0, 0, 0.2718], ["Ag", "1c", 0.5, 0.5, 0], ["Mg", "1d", 0.5, 0.5, 0.5], ["F", "2e", 0, 0.5, 0.5], ["F", "2f", 0, 0.5, 0], ["F", "2h", 0.5, 0.5, 0.2754]], "relaxed_in": "r²SCAN", "starting_structure": "a calculated one, made by putting other elements into a structure from the Materials Project or the Crystallography Open Database and relaxing it with the learned potential PET-OMat"}, "values": {"refractive_index_at_long_wavelengths": 2.09, "electronic_permittivity": 4.57, "refractive_index_at_589_nm": 3.51, "refractive_index_at_589_nm_by_polarisation": {"across c": 4.53, "along c": 1.47}, "birefringence_at_long_wavelengths": 0.953, "birefringence_at_589_nm": 3.066, "abbe_number": null, "onset_of_direct_absorption_at_1_per_μm_eV": 2.01, "onset_above_band_gap_eV": 0.01, "onset_of_direct_absorption_at_10_per_μm_eV": 2.02, "direct_absorption_at_589_nm_per_μm": 33, "efficiency_of_an_ideal_solar_cell_0.5_μm_thick_by_direct_absorption_percent": 22.5}, "ground_state": {"method": "r²SCAN", "program": "dft", "energy_above_hull_meV_per_atom": 29, "magnetic_order": "antiferromagnetic"}, "notes_on_the_results": {"notes": ["Every transition is moved up by 1.62 eV, which makes the least direct gap 2.01 eV, as in HSE06. That is also its band gap, to within 0.02 eV.", "The transition across r²SCAN's least direct gap is forbidden or nearly so: its Kane energy 2|p|²/m is under 0.01 eV. No transition at that point up to 3.0 eV higher has a mean Kane energy of 1 eV. But absorption is strong just above that gap, so the transition across the least direct gap doesn't describe the edge.", "Some polarisation reaches 1 per μm at 2.01 eV, and at 4.00 eV all of them do, a spread of 1.99 eV. By axis, it is first reached at 2.01 eV across c and 4.00 eV along c.", "Up to 9 eV, the mean ε₂, smoothed by 0.1 eV, has peaks of 12 at 2.2 eV, 6.9 at 3.0 eV and 0.40 at 8.4 eV.", "Light of 589 nm lies above the direct gap, so the index there is the real part of a complex one, which we haven't tested and which can change fast with the wavelength. The mean index doesn't rise from 656 nm to 486, where it is 2.98 and 1.47, so it has no Abbe number.", "The mean indices, the absorption, its onsets and the efficiency are from n and k averaged over the three principal polarisations, whose permittivities are the eigenvalues of the complex tensor. The electronic permittivity is the mean of those eigenvalues in the static limit, and so needn't be the mean index squared. At 589 nm the three polarisations have indices of 1.47, 4.53 and 4.53, and coefficients 4πk/λ of 0.01, 50 and 50 per μm. Where the polarisations differ much, a real film or powder can be far from their mean, depending on its grains' size and orientation.", "Sunlight (AM1.5G) offers 14.6 mA/cm² above the band gap of 2.00 eV, of which a film 500 nm thick on a mirror, with no reflection at its front, absorbs 14.4. With only the radiative loss of a perfect absorber with that gap, a film's efficiency would be 22.5%. That is as uncertain as the absorption near the edge.", "The shift exceeds the gap that it corrects, so the strength of the absorption near the edge is uncertain. Where that absorption is strong, the index is uncertain too, even at long wavelengths. In a magnet one shift for all transitions is crude, and those within an ion's own shell, which colour many such crystals, are missing.", "The remaining notes are on the crystal's structure and ground state.", "In r²SCAN, a gap as narrow as this crystal's is often half the real one, or less."]}, "run_times": {"this_property": ["HSE06 single point with band energies (20 atoms, 32 k-points, bands at 1 k-point, spin-polarised): 31 s on 16 vCPUs (Intel Xeon).", "r²SCAN single point with independent-particle optics (20 atoms, 288 k-points, 144-point k-mesh for the optics, 151 bands, k·p interpolation between the k-points, spin-polarised): 90 s on 16 vCPUs (Intel Xeon).", "r²SCAN single point with independent-particle optics (20 atoms, 288 k-points, 1 k-point for the optics, 24 empty bands, spin-polarised): 62 s on 16 vCPUs (Intel Xeon).", "Together these used 49 vCPU-minutes."]}}